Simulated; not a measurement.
{"formula": "La2Au4Ge3Bi", "space_group": "P-4m2", "property": "relaxed structure and formation energy", "method": {"name": "r²SCAN", "program": "dft", "known_error": "On alloys and other crystals with few anions or none in our tests, it missed measured formation enthalpies by 0.05 eV per atom and volumes by 1.5% on average. Its competing phases and elements may have used any of our builds. Put on one zero, their energies agreed within 0.13 meV per atom in nine of ten, but about one magnetic run in fifty ended in another state."}, "notes": ["A learned potential took the relaxation's first steps, and DFT finished it. No distortion of lower symmetry was looked for, except any that an order of spins or orbitals brings, so the crystal may be unstable against one.", "The values with spin–orbit coupling rest on a further run, with no atom moved. All the others leave it out.", "The hull is built from a list of measured and predicted phases of these elements, in the same method. Most of those were relaxed by a learned potential and then loosely by DFT, which in a few left the potential's cell as it was.", "In our tests the cohesive energies of 22 transition metals missed by 0.4 eV per atom on average, and a compound carries its elements' errors in proportion.", "Without spin–orbit coupling, which lowers free atoms of Tl, Pb, Bi and Po, the cohesive energy is too high.", "The states at the Fermi level are averaged over about 0.1 eV.", "A label such as Au1 counts that element's sites, in the structure's order.", "Our list of phases has no other structure of this formula, so none was compared."], "values": {"formation_energy_eV_per_atom": -0.587, "energy_above_hull_meV_per_atom": 55, "cohesive_energy_eV_per_atom": 4.13, "band_gap_eV": 0.0, "states_at_fermi_level_per_eV_per_atom": 0.34, "unenhanced_sommerfeld_coefficient_mJ_per_K2_per_mol_of_atoms": 0.81, "density_g_per_cm3": 10.94, "volume_Å3_per_atom": 22.65, "magnetic_order": "none", "formation_energy_with_spin_orbit_eV_per_atom": -0.59, "band_gap_with_spin_orbit_eV": 0.0, "states_at_fermi_level_with_spin_orbit_per_eV_per_atom": 0.36, "dimensions_of_bonding": 3, "is_polar": false, "nearest_neighbours_Å": {"Au–Ge": 2.47, "Au–Bi": 2.85, "La–Ge": 3.37}, "neighbours": {"La": "7 Ge (4 at 3.37, 2 at 3.82 and 1 at 3.91 Å), 8 Au (4 at 3.38 and 4 at 3.45 Å) and 2 Bi at 3.82 Å", "Au1 and Au2": "4 Ge at 2.64 Å, 4 Au at 3.18 Å and 4 La at 3.38 Å", "Au3": "3 Ge (1 at 2.47 and 2 at 2.85 Å), 2 Bi at 2.85 Å and 4 La at 3.45 Å", "Ge1": "4 Au at 2.85 Å, 4 Bi at 3.18 Å and 4 La at 3.82 Å [distorted cuboctahedron]", "Ge2": "5 Au (1 at 2.47 and 4 at 2.64 Å) and 4 La at 3.37 Å [1 more La at 3.91 Å]", "Bi": "4 Au at 2.85 Å, 4 Ge at 3.18 Å and 4 La at 3.82 Å [distorted cuboctahedron]"}, "lowest_mixture_of_other_formulas": [{"formula": "LaAu2Ge2", "space_group": "I4/mmm", "share_of_atoms": 0.75, "formation_energy_eV_per_atom": -0.643, "structure_is_by_analogy": true}, {"formula": "La3Au3Bi4", "space_group": "I-43d", "share_of_atoms": 0.104, "formation_energy_eV_per_atom": -0.942, "structure_is_from": "the Materials Project"}, {"formula": "La14Au51", "space_group": "P-6", "share_of_atoms": 0.088, "formation_energy_eV_per_atom": -0.712, "structure_is_from": "the Materials Project"}, {"formula": "Bi", "share_of_atoms": 0.059}], "energy_above_that_mixture_meV_per_atom": 55}, "structure": {"cell": {"a": 4.494, "c": 11.216}, "sites": [["La", "2g", 0, 0.5, 0.2248], ["Au", "1a", 0, 0, 0], ["Au", "1b", 0.5, 0.5, 0], ["Au", "2g", 0, 0.5, 0.6562], ["Ge", "1c", 0.5, 0.5, 0.5], ["Ge", "2g", 0, 0.5, 0.8764], ["Bi", "1d", 0, 0, 0.5]], "relaxed_in": "r²SCAN", "before_relaxation": {"source": "a calculated one from the Alexandria database", "space_group": "P-4m2", "cell": {"a": 4.521, "c": 11.359}, "sites": [["La", "2g", 0, 0.5, 0.2221], ["Au", "1a", 0, 0, 0], ["Au", "1b", 0.5, 0.5, 0], ["Au", "2g", 0, 0.5, 0.657], ["Ge", "1c", 0.5, 0.5, 0.5], ["Ge", "2g", 0, 0.5, 0.8763], ["Bi", "1d", 0, 0, 0.5]]}}, "notes_on_the_results": {"notes": ["The formation energy is relative to double hcp La, fcc Au, diamond Ge and rhombohedral Bi.", "No lower state came from starting with parallel or opposed spins."]}, "run_times": {"relaxation_and_ground_state": ["The learned potential PET-MAD, first guess at the structure, which DFT may not use (10 atoms): 13 s on 4 vCPUs (AMD EPYC).", "r²SCAN single point, 9 runs: from 14 s (10 atoms, 36 k-points, spin-polarised) to 54 s (20 atoms, 72 k-points, spin-polarised, light settings) on 4 vCPUs (AMD EPYC), summing to 4.4 min.", "r²SCAN single point, 2 runs (20 atoms, 72 k-points, spin-polarised, light settings): 23 to 26 s each on 16 vCPUs (AMD EPYC).", "r²SCAN relaxation (10 atoms, 196 k-points, 5 steps): 12 s on 16 vCPUs (AMD EPYC).", "r²SCAN single point with band energies (10 atoms, 196 k-points, bands at 121 k-points): 16 s on 16 vCPUs (AMD EPYC).", "r²SCAN single point with density of states (10 atoms, 147 k-points, 1,176-point k-mesh for the density of states): 12 s on 16 vCPUs (AMD EPYC).", "r²SCAN+SOC single point with density of states (10 atoms, 147 k-points, 1,176-point k-mesh for the density of states): 45 s on 16 vCPUs (AMD EPYC).", "Together these used 54 vCPU-minutes."]}}